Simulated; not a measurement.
{"formula": "In3PO4", "space_group": "P6_3", "property": "point defect", "of": {"defect": "Mg on In's site"}, "method": {"name": "DD-RSH-CAM supercell at one k-point, with the atoms held where r²SCAN left them after a search in PBEsol, and corrected for its size", "program": "VASP 6.6.1, with our DFT code for the band gap and the permittivities, our DFT code for the step to the valence-band top, and pydefect 0.10.1 for the correction", "known_error": "Seventeen donors' levels were 0.19 eV from measured ones on average, but the six deeper than 0.1 eV were 0.4 off and the worst 1.7. Any check of this hybrid's levels against measurement, here or in the notes, used r²SCAN's step from the supercell's highest filled level to the valence-band top. None was repeated with the hybrid's own step, which is used here. That step is calculated in our DFT code, and is taken to be the same in VASP."}, "notes": ["Charges from +1 to −1 were calculated, in a supercell of 48 atoms whose images lie 9.6 Å apart. There, at one mean-value k-point, away from Γ, VASP relaxed eleven defect structures with PBEsol, and then, with r²SCAN, the best at each charge that the defect held. A relaxation stops, often at its first step in the second functional, once it is predicted to gain under 4 meV more in the first or 8 meV in the second, and that gain is counted. One that runs out of steps may have up to 50 meV left. The size correction (after Kumagai and Oba) uses a static permittivity of 19.4 to 19.8 by axis.", "Only the nearest neighbours are listed, so longer bonds may be left out.", "The remaining notes are on the crystal's structure and ground state.", "The gap of an oxide of Zn, Cd, In or tetravalent Sn in r²SCAN is often half the real one."], "caution": "Some of these results are doubtful; see the notes after them.", "values": {"host_band_gap_eV": 1.3, "stable_charges": [1, 0, -1], "transition_levels": [{"charges": "+1/0", "above_valence_band_eV": 0.76, "below_conduction_band_eV": 0.54}, {"charges": "0/-1", "above_valence_band_eV": 0.85, "below_conduction_band_eV": 0.45}]}, "structure": {"cell": {"a": 8.324, "c": 4.835}, "sites": [["In", "6c", 0.0871, 0.351, 0], ["P", "2b", "1/3", "2/3", 0.5107], ["O", "2b", "1/3", "2/3", 0.1896], ["O", "6c", 0.1319, 0.5513, 0.6177]], "relaxed_in": "r²SCAN", "starting_structure": "a calculated one, made by putting other elements into a structure from the Materials Project or the Crystallography Open Database and relaxing it with the learned potential PET-OMat"}, "ground_state": {"method": "r²SCAN", "program": "our DFT code", "energy_above_hull_meV_per_atom": 51, "magnetic_order": "none"}, "notes_on_the_results": {"notes": ["VASP then ran DD-RSH-CAM on three of the defect's structures and on the perfect cell, with the atoms held. Those are the states that were stable in r²SCAN or might become so, and the hybrid hasn't tested any other charge. The valence-band top is the perfect cell's highest level, moved by DD-RSH-CAM's own step from its k-point to the true top, and the gap of 1.3 eV is DD-RSH-CAM's by our DFT code. The step from the perfect cell's highest filled level to the valence-band top is 0.35 eV, by two DD-RSH-CAM runs in our DFT code on r²SCAN's structures: the perfect supercell at its one k-point, and the crystal's own cell on a k-mesh. Having only one k-point shifts that level, usually downwards through the exact exchange, and counting the step from it cancels that error. DD-RSH-CAM's share of exact exchange falls from 100% at short range to 15% at long range, which is the inverse of the crystal's electronic permittivity, and is half way between at 0.4 Å.", "As the Fermi level rises through the gap, the defect's charge goes from +1 to 0, then −1. (+1/0) lies 0.76 eV above the valence-band top and 0.54 eV below the conduction-band bottom. (0/−1) lies 0.85 eV above the valence-band top and 0.45 eV below the conduction-band bottom.", "Counting from the valence-band top, the study from r²SCAN's energies, in HSE06's gap of 1.2 eV, has (+1/0) at 0.68 eV; (0/−1) at 0.82 eV. That puts (+1/0) 0.50 eV and (0/−1) 0.37 eV below HSE06's conduction-band bottom. That study's figures are by VASP.", "At a charge of +1, it has 3 O at 1.90 to 1.92 Å, where In had 3 O at 2.39 to 2.56 Å, and lies 1.0 Å off the site. At a charge of 0, with one unpaired electron and 49% of the atoms' spin on two In, it has 3 O at 1.94 to 1.97 Å, where In had 3 O at 2.39 to 2.56 Å, and lies 0.8 Å off the site, and 2 In atoms have moved 0.6 to 0.8 Å off their sites. At a charge of −1, it has 3 O at 1.95 to 2.00 Å, where In had 3 O at 2.39 to 2.56 Å, and lies 0.8 Å off the site, and 2 In atoms have moved 0.8 to 1.0 Å off their sites.", "The charge 0 is stable by only 0.04 eV, which is within this method's error, so it may not be stable at all. In our tests on nine oxides of Zn, Cd or main-group metals, DD-RSH-CAM's gap was always wider than the measured one, by 0.7 eV on average. So this gap may be too wide, and levels may lie nearer one edge or both than is given."]}, "run_times": {"this_property": ["Our DFT code, r²SCAN DFPT permittivity and Born charges with their ground state (16 atoms, 96 k-points, further k-points of its own for the field's response): 44 s on 16 vCPUs (AMD EPYC).", "Our DFT code, RPA@r²SCAN dielectric matrix at one q-point with its ground state (16 atoms, 2 k-points, 1,210 empty bands, 150 eV screening cutoff): 30 s on 16 vCPUs (Intel Xeon).", "Our DFT code, DD-RSH-CAM single point (16 atoms, 96 k-points): 1.8 min on 16 vCPUs (AMD EPYC).", "Our DFT code, DD-RSH-CAM's screened stand-in single point with band energies (16 atoms, 96 k-points, bands at 4 k-points): 3.4 min on 16 vCPUs (AMD EPYC).", "Our DFT code, r²SCAN single point (16 atoms, 45 k-points): 10 s on 4 vCPUs (Intel Xeon).", "Our DFT code, HSE06 single point with band energies (16 atoms, 96 k-points, bands at 4 k-points): 3.0 min on 16 vCPUs (AMD EPYC).", "Our DFT code, r²SCAN single point with band energies (16 atoms, 96 k-points, bands at 4 k-points): 21 s on 4 vCPUs (AMD EPYC).", "Our DFT code, r²SCAN DFPT Γ-point phonons, permittivity and Born charges with their ground state (16 atoms, 96 k-points, further k-points of its own for the field's response): 85 s on 16 vCPUs (AMD EPYC).", "pydefect, finite-size charge corrections, 12 runs: 2 to 3 s each on 4 vCPUs, summing to 26 s.", "Our DFT code, DD-RSH-CAM single point of the perfect supercell for the step to the valence-band top (48 atoms, 1 k-point): 83 s on 16 vCPUs (Intel Xeon).", "Our DFT code, DD-RSH-CAM single point with band edges for the step to the valence-band top (16 atoms, 80 k-points): 2.8 min on 16 vCPUs (Intel Xeon).", "Its runs, timed or not, include those on the perfect crystal, and the semilocal search for the defect's structures."]}}